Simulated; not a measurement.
{"formula": "Pd13Se2", "space_group": "P-1", "property": "Bader charges", "method": {"name": "r²SCAN, with Bader's analysis of the density", "program": "our DFT code", "known_error": "In our tests on over 100 crystals, our DFT code's and VASP's mean charges of an element differed by 0.01 e in the median, and by about 0.3 e at most, in perchlorates, where our DFT code's match a calculation with all the electrons."}, "notes": ["Sites are numbered by element in the order of the structure's list, and are given only where an element's atoms differ by 0.05 e or more.", "A Bader charge is not an oxidation state: in a salt it's usually smaller, and in an alloy it also counts how the atoms share the space.", "Our own script averages the atoms' charges, and gives any maximum of the density on a bond between two like atoms of a non-metal or metalloid to those atoms.", "Electrons between the atoms, as in an electride, count as an atom's unless the density has a maximum there."], "values": {"mean_charges_e": {"Pd": 0.0, "Se": 0.0}, "charges_of_unlike_sites_e": {"Pd1": -0.01, "Pd2": 0.02, "Pd3": -0.02, "Pd4": -0.04, "Pd5": 0.04, "Pd6": 0.0, "Pd7": 0.01}, "mean_basin_volumes_Å3": {"Pd": 15.5, "Se": 15.5}}, "structure": {"cell": {"a": 4.947, "b": 6.478, "c": 7.861, "alpha": 69.96, "beta": 79.37, "gamma": 81.99}, "sites": [["Pd", "1a", 0, 0, 0], ["Pd", "2i", 0.0363, 0.4227, 0.7149], ["Pd", "2i", 0.2357, 0.1925, 0.1985], ["Pd", "2i", 0.2512, 0.5955, 0.9392], ["Pd", "2i", 0.2732, 0.0014, 0.6627], ["Pd", "2i", 0.4552, 0.3752, 0.4007], ["Pd", "2i", 0.4836, 0.7934, 0.1352], ["Se", "2i", 0.1855, 0.8016, 0.4124]], "relaxed_in": "r²SCAN", "starting_structure": "a calculated one from the Alexandria database"}, "ground_state": {"method": "r²SCAN", "program": "our DFT code", "energy_above_hull_meV_per_atom": 39, "magnetic_order": "none"}, "run_times": {"this_property": ["Our DFT code, r²SCAN single point with Bader charges (15 atoms, 420 k-points): 52 s on 16 vCPUs (AMD EPYC)."]}}